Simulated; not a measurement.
{"material": "amorphous SiO₂/largely crystalline HfO₂ with an oxide layer of Pr, at 10.9×10¹⁴ cations/cm²", "family": "thinner and thicker dipole layers between amorphous silica and largely crystalline hafnia", "design": {"dopant": "Pr", "codopant": null, "share": 50, "cations": 12}, "added_cations_1e14_per_cm2": {"Pr": 10.88}, "method": "Learned potentials made this structure. NEP89 quenched the two films, and PET-MAD relaxed them, and then, with every mass set to 25 u, melted the middle of the stack at 5000 K, held it at 3200 K for 4.5 ps, cooled it to 1400 K in 9 ps and then to 100 K, and relaxed it. r²SCAN in our DFT code at 500 eV (PAW, Γ point, dipole correction) then relaxed it for up to 12 steps, towards 0.12 eV/Å. Atoms tagged 0 stayed where the potentials put them, and those tagged 2 moved as one body. The undoped stacks' and crystalline oxides' values were calculated beforehand in our DFT code, with the same PAW files. A threshold shift is the vacuum step of a blank, which is the same stack with a layer of HfO₂, less this stack's. The learned potential is poor for open 4f shells, so it melted La in place of Pr, and only the DFT relaxation tells the two apart. There Pr is trivalent, with its 4f electrons held in the core, so their levels are left out of the gap. The blank's layer has as many cations as this one. What HSE06 adds to the blank is taken from a blank with eight. No cell was tested for whether bonds still join the silica to the hafnia.", "check_against_measurements": "At this dose the method failed its check. With La, Al and Y, mean shifts from the blank were 0.37 V off, where predicting no shift gives 0.29, though the three came out in the measured order. From the stack with no layer, which wasn't the check's zero, they were 0.20 V off. The measured values were interpolated or scaled from other doses, and the other elements and quantities are unchecked at this one. No measured shift was compared for Pr.", "limits": "There is no silicon channel, gate metal or fixed charge, and the layer was put at the interface by hand. The potentials have no explicit long-range electrostatics. PET-MAD's energies favour large dipoles more than r²SCAN's do, so it probably exaggerates differences between layers. The slab's free faces can set its gap. The melt's height is fixed by an assumed volume for each oxide, which the added thickness mostly repeats.", "note": "This is one small glass. Its step scatters from glass to glass by 0.6 to 1.2 V, depending on the layer, so only the mean of many is a prediction. A state's shares are as our DFT code divides it among the atoms, and another division would give other shares.", "caution": "Some of these results are doubtful; see the notes after them.", "zero_of_the_shifts": "The blank only adds HfO₂ to HfO₂, which should shift nothing, yet its vacuum step lies 0.41 ± 0.05 V from that of the stack with no layer, for an unknown cause. So the zero of these shifts is unsure by about that much, and those from the blank were mostly more negative than the measured ones.", "threshold_shift_of_all_cells_V": {"mean": -0.858, "standard_error": 0.08, "cells": 127, "mean_from_the_stack_with_no_layer": -0.445}, "r2SCAN": {"vacuum_step_hafnia_less_silica_eV": 0.354, "slab_gap_eV": 3.068, "highest_filled_state_shares": {"O": 0.95, "Si": 0.0, "Hf": 0.05, "Pr": 0.0}, "lowest_empty_state_shares": {"O": 0.57, "Si": 0.03, "Hf": 0.02, "Pr": 0.37}, "threshold_shift_V": -2.228, "largest_force_left_eV_per_angstrom": 0.051, "dopants": {"Pr": {"effective_coordination_number": 4.92, "oxygen_bond_angstrom": 2.369, "share_of_its_oxygens_on_Si": 0.4, "share_of_its_oxygens_on_Hf": 0.46}}, "Si_O_Si_bridges": 42, "oxygens_on_one_Si": 12, "O_O_bonds": 0}, "structure_from_the_learned_potentials": {"cell_angstrom": [10.5, 10.5, 31.0], "elements": "O O O O Si O O Si O Si O Si O O O O O Si Si O O Si Si Si O Si O O O Si O O O Si Si O O O Si O Si O O Si O Si O O Si O O O O O Si O O O O O O Si O Si Si O O O Si O O Si O O Hf O O O O O Hf O Hf Hf O O O Hf Hf O Hf Hf O O Hf Hf O O O O O O O O O Hf O O Hf Hf O O O O O O O Hf O O O Hf Hf Hf O Hf Hf O O O Hf O O O Hf O O O Hf O Hf O Hf O O Pr O Pr Pr O O O O O O O Pr Pr O O O O Pr O Pr O O Pr Pr Pr Pr Pr O O", "tags": "111010101100111010101010011111110101000001110000000000011001110011110001112212122212112122222111111122121221212212112121112111222212211221112122111111111111111111111111111111", "positions_angstrom": [[3.067, 5.11, 11.765], [10.201, 8.659, 12.771], [10.072, 4.003, 10.941], [5.884, 2.443, 5.701], [0.052, 2.469, 11.332], [0.564, 1.267, 5.616], [7.106, 2.808, 12.42], [8.22, 1.629, 8.501], [9.162, 6.029, 9.322], [3.22, 5.893, 10.401], [4.979, 0.571, 7.466], [3.121, 4.092, 7.883], [3.215, 5.95, 14.267], [0.887, 8.968, 10.449], [2.74, 8.338, 15.111], [8.508, 2.124, 5.461], [2.16, 7.686, 12.552], [9.2, 8.319, 6.078], [1.734, 8.262, 9.229], [8.0, 7.351, 5.472], [5.432, 0.568, 10.207], [5.835, 0.018, 8.719], [9.474, 7.289, 13.309], [1.862, 1.843, 8.978], [3.276, 1.653, 5.832], [4.416, 8.006, 9.116], [8.068, 2.195, 10.022], [3.469, 4.834, 9.238], [1.933, 6.742, 9.813], [3.28, 7.533, 13.808], [7.554, 4.749, 10.847], [4.517, 6.983, 10.388], [7.012, 6.582, 7.749], [9.089, 5.3, 10.74], [3.934, 6.487, 6.37], [3.186, 9.012, 9.375], [9.583, 1.3, 7.698], [5.411, 6.386, 5.676], [4.66, 1.943, 6.65], [0.157, 7.94, 5.429], [6.974, 6.236, 6.148], [1.783, 10.274, 12.764], [3.162, 1.866, 9.936], [7.054, 3.212, 10.835], [1.915, 0.639, 7.886], [9.534, 1.0, 6.094], [1.792, 3.168, 8.015], [2.84, 7.321, 5.511], [8.152, 7.243, 8.709], [7.395, 0.229, 8.313], [2.162, 9.77, 5.625], [4.149, 7.168, 7.812], [7.429, 4.682, 5.829], [3.195, 5.057, 6.596], [1.643, 8.293, 6.008], [4.346, 1.778, 12.381], [7.74, 7.984, 10.07], [9.048, 9.944, 5.827], [7.467, 2.858, 7.743], [9.559, 6.181, 12.049], [5.506, 3.121, 10.413], [8.044, 1.602, 13.052], [4.41, 3.12, 7.74], [1.981, 0.748, 6.241], [4.521, 1.852, 10.803], [0.579, 1.768, 9.976], [5.706, 8.927, 8.926], [1.147, 2.704, 12.486], [7.337, 3.072, 6.135], [9.196, 7.953, 7.681], [1.437, 8.235, 7.605], [1.181, 8.951, 12.091], [0.388, 0.763, 21.617], [0.48, 8.702, 21.886], [2.198, 0.604, 25.143], [0.446, 7.003, 25.568], [5.672, 1.013, 19.789], [2.202, 9.851, 23.559], [0.423, 3.47, 21.842], [5.699, 9.858, 23.556], [9.197, 0.606, 25.141], [5.698, 7.331, 23.756], [9.191, 10.121, 21.443], [5.698, 0.608, 25.14], [7.429, 3.429, 21.86], [7.385, 5.916, 21.425], [5.698, 2.081, 23.75], [7.468, 2.246, 20.128], [7.449, 8.445, 24.039], [7.449, 4.563, 25.513], [5.698, 5.858, 25.144], [0.45, 3.191, 24.041], [3.95, 4.562, 25.516], [0.492, 5.995, 21.686], [2.228, 2.837, 16.849], [0.477, 2.258, 20.147], [5.405, 8.854, 19.802], [2.262, 6.248, 19.812], [2.259, 8.76, 19.955], [2.241, 3.516, 20.007], [0.448, 4.561, 25.513], [9.199, 7.326, 23.747], [2.161, 1.01, 19.874], [7.451, 7.005, 25.566], [7.417, 8.772, 21.824], [7.449, 3.195, 24.039], [2.198, 7.324, 23.753], [7.209, 2.429, 17.928], [3.947, 8.443, 24.043], [9.214, 4.899, 21.361], [7.449, 9.813, 25.514], [0.447, 9.81, 25.51], [9.161, 3.486, 19.871], [2.198, 2.074, 23.752], [7.472, 0.764, 21.533], [3.966, 8.696, 21.944], [3.946, 7.004, 25.571], [5.696, 4.848, 21.464], [9.2, 2.077, 23.752], [6.001, 5.473, 15.712], [3.966, 3.448, 21.905], [2.212, 4.889, 21.45], [3.948, 3.194, 24.041], [3.887, 7.494, 20.297], [5.672, 3.543, 19.918], [2.155, 10.121, 21.437], [2.198, 5.854, 25.145], [5.698, 4.609, 23.558], [3.948, 1.754, 25.567], [3.95, 9.812, 25.516], [3.86, 2.179, 20.244], [7.447, 1.755, 25.565], [9.196, 9.854, 23.556], [3.908, 2.354, 18.064], [5.699, 10.086, 21.409], [9.199, 4.603, 23.555], [0.448, 1.752, 25.571], [4.001, 6.008, 21.7], [0.535, 7.407, 20.15], [9.42, 6.181, 19.744], [9.198, 5.857, 25.139], [9.421, 8.838, 19.904], [0.449, 8.44, 24.038], [2.201, 4.603, 23.56], [5.314, 6.182, 19.403], [6.502, 7.842, 15.57], [0.577, 7.744, 17.948], [0.453, 1.175, 14.307], [9.729, 9.662, 17.776], [10.345, 6.601, 14.491], [7.728, 8.515, 17.34], [7.915, 7.644, 13.568], [4.92, 2.519, 15.378], [0.924, 3.547, 15.326], [0.666, 2.661, 18.029], [9.441, 1.533, 12.109], [5.596, 0.841, 17.406], [1.263, 4.912, 13.199], [7.29, 0.188, 12.918], [5.435, 9.851, 15.7], [4.751, 8.121, 13.365], [3.945, 0.709, 21.662], [5.119, 4.133, 14.038], [2.387, 1.19, 15.645], [9.176, 2.919, 16.833], [8.56, 2.15, 14.462], [9.859, 0.867, 16.332], [3.96, 0.284, 14.217], [6.626, 8.784, 11.824], [1.63, 6.609, 16.411], [5.138, 4.495, 17.749], [7.423, 7.489, 19.686], [9.22, 0.964, 19.609], [2.978, 4.73, 16.927]]}, "structure_after_r2SCAN": {"cell_angstrom": [10.5, 10.5, 31.0], "elements": "O O O O Si O O Si O Si O Si O O O O O Si Si O O Si Si Si O Si O O O Si O O O Si Si O O O Si O Si O O Si O Si O O Si O O O O O Si O O O O O O Si O Si Si O O O Si O O Si O O Hf O O O O O Hf O Hf Hf O O O Hf Hf O Hf Hf O O Hf Hf O O O O O O O O O Hf O O Hf Hf O O O O O O O Hf O O O Hf Hf Hf O Hf Hf O O O Hf O O O Hf O O O Hf O Hf O Hf O O Pr O Pr Pr O O O O O O O Pr Pr O O O O Pr O Pr O O Pr Pr Pr Pr Pr O O", "tags": "111010101100111010101010011111110101000001110000000000011001110011110001112212122212112122222111111122121221212212112121112111222212211221112122111111111111111111111111111111", "positions_angstrom": [[3.098, 5.044, 11.714], [10.187, 8.663, 12.705], [10.062, 4.005, 10.838], [5.884, 2.443, 5.701], [0.039, 2.484, 11.252], [0.564, 1.267, 5.616], [7.072, 2.849, 12.363], [8.22, 1.629, 8.501], [9.177, 6.027, 9.262], [3.234, 5.881, 10.386], [4.979, 0.571, 7.466], [3.121, 4.092, 7.883], [3.2, 5.942, 14.101], [0.84, 8.96, 10.382], [2.769, 8.32, 14.944], [8.508, 2.124, 5.461], [2.136, 7.66, 12.408], [9.2, 8.319, 6.078], [1.732, 8.242, 9.221], [8.0, 7.351, 5.472], [5.429, 0.578, 10.197], [5.835, 0.018, 8.719], [9.494, 7.279, 13.24], [1.862, 1.843, 8.978], [3.276, 1.653, 5.832], [4.42, 7.999, 9.12], [8.049, 2.208, 10.006], [3.5, 4.841, 9.211], [1.941, 6.719, 9.785], [3.28, 7.514, 13.637], [7.545, 4.778, 10.78], [4.526, 6.963, 10.371], [7.012, 6.582, 7.749], [9.088, 5.304, 10.679], [3.934, 6.487, 6.37], [3.182, 8.995, 9.384], [9.583, 1.3, 7.698], [5.411, 6.386, 5.676], [4.66, 1.943, 6.65], [0.157, 7.94, 5.429], [6.974, 6.236, 6.148], [1.786, 10.256, 12.67], [3.162, 1.867, 9.916], [7.034, 3.247, 10.784], [1.915, 0.639, 7.886], [9.534, 1.0, 6.094], [1.792, 3.168, 8.015], [2.84, 7.321, 5.511], [8.152, 7.243, 8.709], [7.395, 0.229, 8.313], [2.162, 9.77, 5.625], [4.149, 7.168, 7.812], [7.429, 4.682, 5.829], [3.195, 5.057, 6.596], [1.643, 8.293, 6.008], [4.348, 1.824, 12.336], [7.742, 7.975, 10.059], [9.048, 9.944, 5.827], [7.467, 2.858, 7.743], [9.583, 6.163, 11.987], [5.494, 3.146, 10.347], [8.043, 1.66, 12.991], [4.41, 3.12, 7.74], [1.981, 0.748, 6.241], [4.527, 1.877, 10.767], [0.554, 1.742, 9.919], [5.7, 8.931, 8.922], [1.166, 2.728, 12.352], [7.337, 3.072, 6.135], [9.196, 7.953, 7.681], [1.437, 8.235, 7.605], [1.158, 8.942, 12.016], [0.406, 0.698, 21.27], [0.532, 8.644, 21.539], [2.232, 0.552, 24.789], [0.48, 6.95, 25.213], [5.72, 0.938, 19.464], [2.236, 9.798, 23.204], [0.448, 3.414, 21.485], [5.733, 9.806, 23.201], [9.232, 0.553, 24.787], [5.733, 7.278, 23.402], [9.214, 10.068, 21.11], [5.732, 0.555, 24.785], [7.49, 3.371, 21.51], [7.42, 5.842, 21.102], [5.732, 2.029, 23.395], [7.49, 2.191, 19.814], [7.484, 8.392, 23.685], [7.483, 4.51, 25.158], [5.732, 5.805, 24.79], [0.484, 3.138, 23.687], [3.984, 4.509, 25.161], [0.525, 5.932, 21.335], [2.319, 2.804, 16.62], [0.519, 2.178, 19.829], [5.434, 8.79, 19.449], [2.288, 6.181, 19.434], [2.304, 8.696, 19.601], [2.277, 3.446, 19.67], [0.483, 4.508, 25.158], [9.233, 7.274, 23.392], [2.206, 0.942, 19.563], [7.486, 6.952, 25.212], [7.438, 8.715, 21.472], [7.484, 3.142, 23.684], [2.233, 7.271, 23.398], [7.166, 2.499, 17.599], [3.982, 8.39, 23.688], [9.252, 4.828, 21.002], [7.483, 9.76, 25.16], [0.481, 9.757, 25.155], [9.193, 3.411, 19.486], [2.233, 2.021, 23.397], [7.507, 0.713, 21.207], [3.998, 8.634, 21.581], [3.981, 6.951, 25.217], [5.725, 4.8, 21.14], [9.234, 2.024, 23.397], [6.002, 5.39, 15.415], [3.992, 3.407, 21.568], [2.245, 4.836, 21.094], [3.982, 3.141, 23.686], [3.923, 7.434, 19.929], [5.702, 3.46, 19.634], [2.194, 10.043, 21.093], [2.232, 5.801, 24.79], [5.732, 4.556, 23.203], [3.982, 1.701, 25.213], [3.984, 9.759, 25.162], [3.901, 2.113, 19.949], [7.482, 1.702, 25.21], [9.23, 9.801, 23.202], [3.95, 2.279, 17.796], [5.73, 10.016, 21.064], [9.234, 4.551, 23.2], [0.483, 1.699, 25.216], [4.036, 5.961, 21.331], [0.555, 7.347, 19.816], [9.449, 6.099, 19.393], [9.232, 5.804, 24.784], [9.436, 8.759, 19.61], [0.484, 8.387, 23.684], [2.235, 4.55, 23.205], [5.372, 6.12, 19.012], [6.48, 7.726, 15.417], [0.585, 7.713, 17.664], [0.469, 1.211, 14.14], [9.706, 9.543, 17.484], [10.385, 6.588, 14.394], [7.75, 8.385, 17.113], [7.927, 7.627, 13.484], [4.892, 2.375, 15.209], [0.971, 3.592, 15.11], [0.742, 2.565, 17.742], [9.426, 1.561, 12.025], [5.637, 0.825, 17.116], [1.211, 4.914, 13.1], [7.292, 0.248, 12.865], [5.416, 9.736, 15.495], [4.728, 8.121, 13.146], [3.99, 0.647, 21.342], [4.992, 4.058, 13.832], [2.368, 1.151, 15.432], [9.234, 2.84, 16.668], [8.608, 2.275, 14.344], [9.835, 0.763, 16.05], [3.929, 0.222, 14.077], [6.645, 8.818, 11.831], [1.736, 6.531, 16.227], [5.275, 4.363, 17.46], [7.449, 7.435, 19.42], [9.225, 0.89, 19.226], [3.105, 4.668, 16.657]]}, "notes_on_the_results": {"known_limit": "Where our DFT code holds a lanthanide's 4f shell in the core, it uses pslibrary's PAW files with an added f projector. That projector was set by agreement with VASP, so a repeat in VASP isn't wholly independent. "}, "run_times": ["melt and quench of 2 cells with the learned potential PET-MAD, 64 runs (174 atoms): 2,315 to 6,805 s each on 4 vCPUs (AMD EPYC, Intel Xeon).", "r²SCAN relaxation in our DFT code, 128 runs (174 atoms): 188 to 1,014 s each on 16 vCPUs (AMD EPYC, Intel Xeon).", "HSE06 single point in our DFT code, 4 runs (174 atoms): 614 to 946 s each on 16 vCPUs (AMD EPYC, Intel Xeon)."]}